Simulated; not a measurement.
{"material": "amorphous ZrO₂", "defect": "H in place of O", "method": "These results are calculated by density functional theory, in the hybrid HSE06 unless a key names another functional. The film is modelled by 6 periodic cells, with no surface, which were chosen from 12 for a low energy and a wide gap. First the learned potential PET-MAD-S 1.6 quenched them from the melt at about 70 K/ps, with springs to keep hot anions from pairing. r²SCAN then aged each by keeping whichever of over 100 local disturbances lowered it, and r²SCAN+rVV10 relaxed it to zero stress. Plain r²SCAN then relaxed its atoms once more. Each site is a random O atom of a cell. The film only relaxes about the defect, and isn't melted or annealed with it, so an impurity that was there during growth may be bonded otherwise. Our plane-wave PAW DFT code relaxed each charge at fixed volume and spin, first in r²SCAN (500 eV) from distorted starts and from the neighbouring charges' structures, and then in HSE06 (450 eV) from the best of those, at Γ. Spin–orbit coupling and zero-point motion are left out. Charged cells have Kumagai and Oba's correction, and vertical levels that of Gake et al., both in our own code, with the film's dielectric constants from perturbation theory in r²SCAN, at Γ in one to three of its cells.", "known_error": "In our tests, mostly on vacancies, H and main-group guests in oxides and nitrides, a site's thermodynamic level in HSE06 moved by 0.05 eV in VASP at the same structures (root mean square), by 0.2 in a cell four times as large, and by 0.2 with 60% more starts, which moved a mean of six sites by 0.1. Most hardly moved, and a few by 1 eV or more. Those starts moved HSE06's vertical levels by 0.4 eV, and formation energies in both HSE06 and r²SCAN by 0.2, apart from two sites in Si₃N₄. Where we compared them, HSE06's gaps of such cells lay from about 1.5 eV under measured ones (SiO₂ and AlN) to about 1 over (Nb₂O₅), so whether a level near an edge is in a real film's gap isn't settled.", "check_against_measurements": "In HSE06, eleven vertical levels in amorphous oxides were 0.9 eV from measured absorption, photoemission and detrapping energies (root mean square), which misses our bar of 0.6, though an absorption also has the attraction that these leave out. The error in a change was 1.2 eV, against 2.1 for predicting none. HSE06's thermodynamic levels in two silicate glasses failed against redox potentials in melts: under 80% of pairs were in order, and changes were worse than predicting none. A melt compensates each charge and these cells don't, and the errors follow the defect's charge, by about 1 eV for each unit.", "definitions": "A level is the Fermi level at which two relaxed charges are equal in energy, whatever barrier lies between them. A vertical level keeps the atoms of its first charge, and has no attraction between electron and hole. Each method's edges are its own highest filled and lowest empty levels of the same cell with nothing added. They can be tail states, and they and the film's own traps can lie on the miscoordinated atoms that a fast quench leaves. U is the level at which a charge gains an electron less that at which it loses one. It is given only at sites where every carrier is on or beside the defect, so its mean needn't be the difference of the mean levels. A carrier counts as spread if under about half of it lies in a sphere of 15 atoms' volume. So small a cell can't hold a shallow, hydrogen-like state. A state with no unpaired electron is spin-restricted. Each method has its own state of each charge, which is the lowest that it found, except that one with a spread carrier has to be 0.7 eV lower to count, and one with a carrier trapped elsewhere 0.5 eV. Charges that weren't tried can be lower, as the film itself can trap further carriers. A bond is any contact within 0.45 Å of the covalent radii's sum that no third atom bridges at over 80°. Formation energies have the Fermi level at the method's own valence edge, and exchange atoms with H₂ molecules and O₂ molecules. They leave out what the glass itself gained, where undoing the defect shows a gain. An atom's spin or share is that in its Voronoi cell.", "charges_tried": ["+1", "0", "−1"], "site": "2 of 6", "place_angstrom": [5.22, 6.02, 5.3], "bonds_of_the_O_that_was_there_in_r2scan": "Zr at 2.07, Zr at 2.10, Zr at 2.11 Å", "the_host_cells_atoms_by_number_of_bonds_in_r2scan": {"O": {"2": 3, "3": 43, "4": 26}, "Zr": {"5": 1, "6": 15, "7": 16, "8": 4}}, "structure_before_relaxing_made_from_the_r2scan_host": {"lattice_angstrom": [[10.861, 0.151, -0.11], [0.15, 10.76, 0.045], [-0.113, 0.045, 11.464]], "positions_angstrom": {"O1": [0.73, 4.31, 7.29], "O2": [6.19, 6.11, 2.67], "O3": [8.78, 1.59, 7.95], "O4": [4.35, 8.71, 2.46], "O5": [4.2, 3.57, 3.59], "O6": [9.13, 3.8, 9.23], "O7": [7.6, 9.47, 9.8], "O8": [1.07, 7.69, 3.89], "O9": [5.86, 8.81, 6.15], "O10": [7.68, 1.45, 10.52], "O11": [7.83, 4.8, 4.19], "O12": [6.76, 4.52, 10.33], "O13": [4.13, 9.44, 11.27], "O14": [4.54, 1.29, 11.32], "O15": [1.92, 7.58, 10.97], "O16": [0.41, 2.26, 9.18], "O17": [2.06, 2.89, 0.31], "O18": [6.11, 3.83, 1.19], "O19": [1.89, 5.22, 5.14], "O20": [6.24, 3.5, 5.52], "O21": [0.19, 0.56, 0.43], "O22": [4.6, 7.07, 7.99], "O23": [7.41, 7.14, 4.8], "O24": [0.77, 10.2, 3.79], "O25": [3.66, 10.44, 4.67], "O26": [0.07, 10.2, 6.84], "O27": [3.08, 10.4, 7.68], "O28": [3.69, 4.33, 6.91], "O29": [3.76, 1.9, 5.94], "O30": [10.2, -0.07, 9.42], "O31": [2.92, 2.02, 8.66], "O32": [1.68, 2.32, 4.25], "O33": [6.6, 6.89, 9.81], "O34": [0.8, 1.76, 6.66], "O35": [10.17, 5.62, 4.28], "O36": [10.24, 1.79, 2.98], "O37": [8.07, 9.63, 7.39], "O38": [2.84, 6.3, 2.16], "O39": [9.06, 10.29, 1.9], "O40": [8.75, 6.04, 10.92], "O41": [6.71, 9.46, 3.83], "O42": [2.85, 5.44, 9.22], "O43": [2.15, 10.86, 10.16], "O44": [7.63, 2.49, 3.04], "O45": [9.8, 7.99, 6.16], "O46": [0.65, 5.04, 10.47], "O47": [8.58, 4.92, 1.79], "O48": [0.96, 8.74, 9.03], "O49": [7.55, 6.92, 7.42], "O50": [1.6, 6.89, 7.17], "O51": [6.26, 4.65, 7.89], "O52": [5.37, 1.07, 2.92], "O53": [9.03, 4.99, 6.86], "O54": [10.57, 6.73, 1.85], "O55": [10.1, 6.87, 8.51], "O56": [10.09, 3.06, 0.39], "O57": [6.09, 0.96, 6.67], "O58": [9.24, 8.35, 3.64], "O59": [0.41, 4.04, 2.4], "O60": [6.71, 10.44, 1.16], "O61": [7.72, 7.58, 1.28], "O62": [10.16, 8.82, 0.2], "O63": [8.83, 10.87, 4.72], "O64": [4.8, 6.33, 11.43], "O65": [9.67, 2.81, 5.3], "O66": [4.3, 3.73, 10.22], "O67": [3.55, 7.81, 4.91], "O68": [1.77, 8.99, 1.58], "O69": [2.76, 0.76, 2.15], "O70": [5.67, 1.89, 8.96], "O71": [5.43, 10.08, 8.53], "Zr72": [6.92, 5.76, 0.53], "Zr73": [5.48, 7.71, 4.08], "Zr74": [2.1, 3.29, 6.04], "Zr75": [3.45, 6.35, 6.39], "Zr76": [9.7, 1.86, 10.3], "Zr77": [2.2, 3.52, 9.95], "Zr78": [5.98, 2.73, 10.94], "Zr79": [10.01, 8.99, 7.95], "Zr80": [4.66, 10.47, 6.44], "Zr81": [8.51, 6.56, 3.11], "Zr82": [-0.11, 6.03, 6.3], "Zr83": [7.44, 0.43, 2.96], "Zr84": [0.94, 1.93, 1.68], "Zr85": [8.24, 5.58, 8.99], "Zr86": [4.92, 5.52, 9.45], "Zr87": [8.14, 9.26, 0.3], "Zr88": [8.09, 9.03, 5.37], "Zr89": [9.41, 3.56, 3.41], "Zr90": [4.7, 10.61, 1.38], "Zr91": [6.38, 8.25, 8.31], "Zr92": [7.22, 0.53, 8.55], "Zr93": [1.25, 6.65, 9.27], "Zr94": [5.25, 2.88, 7.09], "Zr95": [7.05, 5.39, 6.02], "Zr96": [2.51, 9.1, 3.61], "Zr97": [10.63, 8.91, 2.32], "Zr98": [10.33, 5.08, 0.46], "Zr99": [10.6, 0.93, 4.9], "Zr100": [3.9, 0.38, 9.58], "Zr101": [9.94, 3.18, 7.4], "Zr102": [0.9, 9.53, 11.03], "Zr103": [3.56, 7.54, 0.77], "Zr104": [1.12, 0.43, 8.23], "Zr105": [6.09, 3.96, 3.24], "Zr106": [1.28, 5.77, 3.23], "Zr107": [3.61, 1.68, 3.81], "H108": [5.22, 6.02, 5.3]}}, "gap_in_hse06_ev": 5.35, "gap_in_r2scan_ev": 4.2, "levels": [{"charges": "+1/0", "above_valence_edge_in_hse06_ev": 4.77, "below_conduction_edge_in_hse06_ev": 0.57, "above_valence_edge_in_r2scan_ev": 3.94, "notes_on_hse06": ["Here the spin changes on the atoms beside the H, and hardly on the H itself."]}, {"charges": "0/−1", "above_valence_edge_in_hse06_ev": 4.79, "below_conduction_edge_in_hse06_ev": 0.56, "above_valence_edge_in_r2scan_ev": 3.95, "notes_on_hse06": ["Here the spin changes on the atoms beside the H, and hardly on the H itself."]}], "vertical_levels": [{"from_charge": "0", "to_charge": "+1", "above_valence_edge_in_hse06_ev": 3.89, "below_conduction_edge_in_hse06_ev": 1.46}, {"from_charge": "−1", "to_charge": "0", "above_valence_edge_in_hse06_ev": 3.86, "below_conduction_edge_in_hse06_ev": 1.48}], "u_by_charge_in_hse06_ev": {"0": 0.02}, "states_in_hse06": [{"charge": "+1", "unpaired_electrons": 0, "lowest_of_the_charges_tried_at_fermi_levels": "below 4.77 eV", "formation_energy_in_hse06_ev": 0.71, "formation_energy_in_r2scan_ev": 1.68, "correction_included_in_hse06_ev": 0.03, "bonds_of_the_added_H": "Zr at 2.10, Zr at 2.13, Zr at 2.20 Å", "unpaired_electrons_tried_in_either_method": [0], "starts": {"HSE06": 1, "r²SCAN": 6}, "largest_force_ev_per_angstrom": 0.025, "relaxed_positions_of_atoms_that_moved_over_0.15_angstrom": {"O32": [1.77, 2.45, 4.22], "O67": [3.62, 7.68, 4.88]}}, {"charge": "0", "unpaired_electrons": 1, "carriers": "on or beside the defect", "lowest_of_the_charges_tried_at_fermi_levels": "above 4.77 eV and below 4.79 eV", "formation_energy_in_hse06_ev": 5.48, "formation_energy_in_r2scan_ev": 5.62, "bonds_of_the_added_H": "Zr at 2.05, Zr at 2.11, Zr at 2.21 Å", "atoms_with_most_spin": [{"atom": "Zr73", "spin": 0.45, "from_the_added_atom_angstrom": 2.0, "bonds": "H at 2.05, O at 2.09, O at 2.09, O at 2.20, O at 2.31, O at 2.34, O at 2.42 Å"}, {"atom": "H108", "spin": 0.11}], "other_minima": [{"uncorrected_energy_over_this_in_hse06_ev": -0.3, "unpaired_electrons": 1, "carriers": "some trapped elsewhere in the film"}], "unpaired_electrons_tried_in_either_method": [1], "starts": {"HSE06": 2, "r²SCAN": 8}, "largest_force_ev_per_angstrom": 0.046}, {"charge": "−1", "unpaired_electrons": 0, "carriers": "on or beside the defect", "lowest_of_the_charges_tried_at_fermi_levels": "above 4.79 eV", "formation_energy_in_hse06_ev": 10.28, "formation_energy_in_r2scan_ev": 9.56, "correction_included_in_hse06_ev": 0.11, "bonds_of_the_added_H": "Zr at 2.05, Zr at 2.08, Zr at 2.31 Å", "other_minima": [{"uncorrected_energy_over_this_in_hse06_ev": -0.15, "unpaired_electrons": 2, "carriers": "some trapped elsewhere in the film"}], "unpaired_electrons_tried_in_either_method": [0, 2], "starts": {"HSE06": 2, "r²SCAN": 13}, "largest_force_ev_per_angstrom": 0.036, "relaxed_positions_of_atoms_that_moved_over_0.15_angstrom": {"O2": [6.33, 6.1, 2.56], "O67": [3.51, 7.63, 4.86], "Zr73": [5.49, 7.61, 4.21], "H108": [5.34, 5.63, 4.73]}}]}